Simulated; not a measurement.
{"formula": "ScAl3", "space_group": "Pm-3m", "property": "relaxed structure and ground state", "method": {"name": "r²SCAN+rVV10", "program": "dft", "in_general": "The crystal is relaxed with density functional theory in a plane-wave PAW code, using r²SCAN+rVV10, with spin. That is r²SCAN, a meta-GGA functional, with the nonlocal rVV10 term for dispersion forces. DFT starts from a learned potential's guess (PET-MAD or PET-OMat) where that lies near the starting structure, and from the starting structure too where the guess goes far. A few collinear magnetic orders are tried wherever a moment survives, and the relaxation keeps the starting symmetry unless such an order lowers it. All this is at 0 K, for perfectly ordered crystals, without zero-point energy, spin–orbit coupling or a Hubbard U."}, "structure": {"cell": {"a": 4.08}, "sites": [["Sc", "1a", 0, 0, 0], ["Al", "3c", 0, 0.5, 0.5]], "relaxed_in": "r²SCAN+rVV10", "starting_structure": "a calculated one from the Materials Project", "before_relaxation": {"space_group": "Pm-3m", "cell": {"a": 4.088}, "sites": [["Sc", "1a", 0, 0, 0], ["Al", "3c", 0, 0.5, 0.5]]}}, "values": {"volume_Å3_per_atom": 16.97, "density_g_per_cm3": 3.08, "formation_energy_eV_per_atom": -0.485, "cohesive_energy_eV_per_atom": 4.35, "band_gap_eV": 0.0, "magnetic_order": "none"}, "notes_on_the_results": {"notes": ["Relaxed ScAl₃: space group Pm-3m, 4 atoms in the primitive cell, 16.97 Å³ per atom, 3.08 g/cm³", "Neighbours: Sc has 12 Al at 2.88 Å [cuboctahedron]. Al has 4 Sc at 2.88 Å and 8 Al at 2.88 Å [cuboctahedron].", "Formation energy: −0.485 eV per atom, from hcp Sc (space group P6_3/mmc, ferromagnetic in r²SCAN+rVV10, unlike the real metal; the moments lower it by about 40 meV per atom) and fcc Al (space group Fm-3m).", "Cohesive energy: 4.35 eV per atom, from free atoms. The elements' own are Sc 4.21, Al 3.74. The calculated values leave out spin–orbit coupling.", "Magnetism: no moments survive from a start with parallel spins.", "Band gap (r²SCAN+rVV10): none, so it is a metal. The density of states at the Fermi level, averaged over about 0.1 eV, is 0.30 per eV per atom."]}, "run_times": {"this_calculation": ["r²SCAN+rVV10 single point, 3 runs (4 atoms): from 2 s (500 k-points, spin-polarised, light settings) to 5 s (128 k-points, spin-polarised) on 4 vCPUs, summing to 9 s.", "r²SCAN+rVV10 relaxation (4 atoms, 9×9×9 k-mesh, 4 steps): 8 s on 4 vCPUs (Intel Xeon).", "r²SCAN+rVV10 relaxation (4 atoms, 3,456 k-points, 4 steps): 6 s on 16 vCPUs (Intel Xeon).", "r²SCAN+rVV10 single point with band energies (4 atoms, 686 k-points, bands at 140 k-points): 3 s on 4 vCPUs (AMD EPYC).", "Together these used 2.9 vCPU-minutes."]}}